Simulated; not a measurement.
{"series": "A free film of non-polar orthorhombic (Pbcn) HfO2 with (001) faces, at its crystal's own lattice, bare", "what_changes": "the thickness", "about": "These values are gathered from the members' own records, and the series may have further members that aren't given here. A pair of members is compared in the methods that have both. The methods disagree on it if two put it in opposite orders, each by more than any stated margin, and it's otherwise too close to tell if one is within that margin. Signs are counted likewise. A percentage is null where the mean size is within the margin. Agreement between methods doesn't show that they're right.", "quantities": [{"quantity": "the mean surface energy of its two faces, in J/m²", "methods_and_checks": ["Single points, in VASP unless another code is named, on r²SCAN+rVV10 structures that the learned potential PET-MAD searched, at 0 K with static nuclei. One-shot HSE06 is HSE06's energy and levels on r²SCAN+rVV10's orbitals, without self-consistency. r²SCAN+rVV10's bare surface energies, as means over Wulff shapes, against 17 measured on oxides, nearly all by calorimetry on powders: 28% off on average (our mark is 25%), and 7 are too large in size; the changes between them are 79% off (mark 50%), and 37 of 49 go the right way. This missed our marks. The measurements disagree too: monoclinic ZrO2 has 3.45 J/m² by its heat of solution (Radha et al., 2009), and 1.93 by that of adsorbing water (Drazin and Castro, 2015). r²SCAN+rVV10's shifts of the outer atoms, against 18 from diffraction on TiO2, Al2O3, MgO and ZnO: 64% off on average (our mark is 40%), and 12 are too large in size; 16 of 18 have the right sign. This missed our marks. A search with twice the effort, from another seed, found a lower form, by over 0.02 J/m², in 0 of 40 bare films that keep their phase. The largest gain was 0.00 J/m², or 0% of their mean surface energy. The records give the forms so found, but a film with no such start may have missed as much."], "members": [{"member": "2 layers", "note": "It has left its phase, as it was cut."}, {"member": "4 layers", "r²SCAN+rVV10": 2.006, "r²SCAN": 1.784, "PBEsol": 1.654, "LDA": 1.857, "one-shot HSE06": 1.639, "HSE06": 1.634}, {"member": "5 layers", "r²SCAN+rVV10": 2.028, "r²SCAN": 1.804, "PBEsol": 1.677, "LDA": 1.879, "one-shot HSE06": 1.66, "HSE06": 1.655}, {"member": "6 layers", "r²SCAN+rVV10": 2.02, "r²SCAN": 1.796, "PBEsol": 1.667, "LDA": 1.869, "one-shot HSE06": 1.651, "HSE06": 1.646}, {"member": "8 layers", "r²SCAN+rVV10": 2.022, "r²SCAN": 1.796, "PBEsol": 1.668, "LDA": 1.873, "one-shot HSE06": 1.652, "HSE06": 1.647}], "agreement": {"margin": 0.02, "all methods": {"on_each_member's_sign": {"agree": 4, "disagree": 0}, "on_each_pair's_order": {"agree": 0, "disagree": 0, "too_close_to_tell": 6}}, "r²SCAN against r²SCAN+rVV10": {"on_each_member's_sign": {"agree": 4, "disagree": 0}, "on_each_pair's_order": {"agree": 0, "disagree": 0, "too_close_to_tell": 6}, "mean_difference": -0.224, "mean_absolute_difference_as_percent_of_the_mean_size": 11.1, "mean_absolute_difference_in_changes_between_members_as_percent_of_their_mean_size": null}, "PBEsol against r²SCAN+rVV10": {"on_each_member's_sign": {"agree": 4, "disagree": 0}, "on_each_pair's_order": {"agree": 1, "disagree": 0, "too_close_to_tell": 5}, "mean_difference": -0.352, "mean_absolute_difference_as_percent_of_the_mean_size": 17.5, "mean_absolute_difference_in_changes_between_members_as_percent_of_their_mean_size": null}, "LDA against r²SCAN+rVV10": {"on_each_member's_sign": {"agree": 4, "disagree": 0}, "on_each_pair's_order": {"agree": 1, "disagree": 0, "too_close_to_tell": 5}, "mean_difference": -0.149, "mean_absolute_difference_as_percent_of_the_mean_size": 7.4, "mean_absolute_difference_in_changes_between_members_as_percent_of_their_mean_size": null}, "one-shot HSE06 against r²SCAN+rVV10": {"on_each_member's_sign": {"agree": 4, "disagree": 0}, "on_each_pair's_order": {"agree": 1, "disagree": 0, "too_close_to_tell": 5}, "mean_difference": -0.368, "mean_absolute_difference_as_percent_of_the_mean_size": 18.3, "mean_absolute_difference_in_changes_between_members_as_percent_of_their_mean_size": null}, "HSE06 against r²SCAN+rVV10": {"on_each_member's_sign": {"agree": 4, "disagree": 0}, "on_each_pair's_order": {"agree": 1, "disagree": 0, "too_close_to_tell": 5}, "mean_difference": -0.373, "mean_absolute_difference_as_percent_of_the_mean_size": 18.5, "mean_absolute_difference_in_changes_between_members_as_percent_of_their_mean_size": null}}}, {"quantity": "the film's energy over the compound's usual crystal, in meV per cation", "methods_and_checks": ["Single points, in VASP unless another code is named, on r²SCAN+rVV10 structures that the learned potential PET-MAD searched, at 0 K with static nuclei. One-shot HSE06 is HSE06's energy and levels on r²SCAN+rVV10's orbitals, without self-consistency. r²SCAN+rVV10's bare surface energies, as means over Wulff shapes, against 17 measured on oxides, nearly all by calorimetry on powders: 28% off on average (our mark is 25%), and 7 are too large in size; the changes between them are 79% off (mark 50%), and 37 of 49 go the right way. This missed our marks. The measurements disagree too: monoclinic ZrO2 has 3.45 J/m² by its heat of solution (Radha et al., 2009), and 1.93 by that of adsorbing water (Drazin and Castro, 2015). r²SCAN+rVV10's shifts of the outer atoms, against 18 from diffraction on TiO2, Al2O3, MgO and ZnO: 64% off on average (our mark is 40%), and 12 are too large in size; 16 of 18 have the right sign. This missed our marks. A search with twice the effort, from another seed, found a lower form, by over 0.02 J/m², in 0 of 40 bare films that keep their phase. The largest gain was 0.00 J/m², or 0% of their mean surface energy. The records give the forms so found, but a film with no such start may have missed as much."], "members": [{"member": "2 layers", "note": "It has left its phase, as it was cut.", "r²SCAN+rVV10": 1603.3, "r²SCAN": 1387.9, "PBEsol": 1322.1, "LDA": 1556.0, "one-shot HSE06": 1228.7, "HSE06": 1223.8}, {"member": "4 layers", "r²SCAN+rVV10": 996.0, "r²SCAN": 871.3, "PBEsol": 854.9, "LDA": 995.2, "one-shot HSE06": 780.5, "HSE06": 778.5}, {"member": "5 layers", "r²SCAN+rVV10": 828.3, "r²SCAN": 722.6, "PBEsol": 718.5, "LDA": 841.0, "one-shot HSE06": 644.9, "HSE06": 643.3}, {"member": "6 layers", "r²SCAN+rVV10": 708.1, "r²SCAN": 615.2, "PBEsol": 618.0, "LDA": 728.5, "one-shot HSE06": 545.7, "HSE06": 544.4}, {"member": "8 layers", "r²SCAN+rVV10": 561.5, "r²SCAN": 484.5, "PBEsol": 497.1, "LDA": 593.5, "one-shot HSE06": 425.9, "HSE06": 424.9}], "agreement": {"margin": 3.0, "all methods": {"on_each_member's_sign": {"agree": 5, "disagree": 0}, "on_each_pair's_order": {"agree": 10, "disagree": 0}}, "r²SCAN against r²SCAN+rVV10": {"on_each_member's_sign": {"agree": 5, "disagree": 0}, "on_each_pair's_order": {"agree": 10, "disagree": 0}, "mean_difference": -123.0, "mean_absolute_difference_as_percent_of_the_mean_size": 13.1, "mean_absolute_difference_in_changes_between_members_as_percent_of_their_mean_size": 13.0}, "PBEsol against r²SCAN+rVV10": {"on_each_member's_sign": {"agree": 5, "disagree": 0}, "on_each_pair's_order": {"agree": 10, "disagree": 0}, "mean_difference": -137.0, "mean_absolute_difference_as_percent_of_the_mean_size": 14.6, "mean_absolute_difference_in_changes_between_members_as_percent_of_their_mean_size": 20.4}, "LDA against r²SCAN+rVV10": {"on_each_member's_sign": {"agree": 5, "disagree": 0}, "on_each_pair's_order": {"agree": 10, "disagree": 0}, "mean_difference": 3.4, "mean_absolute_difference_as_percent_of_the_mean_size": 2.4, "mean_absolute_difference_in_changes_between_members_as_percent_of_their_mean_size": 7.6}, "one-shot HSE06 against r²SCAN+rVV10": {"on_each_member's_sign": {"agree": 5, "disagree": 0}, "on_each_pair's_order": {"agree": 10, "disagree": 0}, "mean_difference": -214.0, "mean_absolute_difference_as_percent_of_the_mean_size": 22.8, "mean_absolute_difference_in_changes_between_members_as_percent_of_their_mean_size": 22.4}, "HSE06 against r²SCAN+rVV10": {"on_each_member's_sign": {"agree": 5, "disagree": 0}, "on_each_pair's_order": {"agree": 10, "disagree": 0}, "mean_difference": -216.0, "mean_absolute_difference_as_percent_of_the_mean_size": 23.0, "mean_absolute_difference_in_changes_between_members_as_percent_of_their_mean_size": 22.8}}}, {"quantity": "the film's gap, in eV", "methods_and_checks": ["Single points, in VASP unless another code is named, on r²SCAN+rVV10 structures that the learned potential PET-MAD searched, at 0 K with static nuclei. One-shot HSE06 is HSE06's energy and levels on r²SCAN+rVV10's orbitals, without self-consistency. The crystals' ionisation energies in HSE06, one-shot or self-consistent, against 9 from photoemission on oxides and GaN: 7% off on average (our mark is 10%), and 3 are too large in size; the changes between them are 71% off (mark 50%), and 24 of 27 go the right way. This missed our marks. A search with twice the effort, from another seed, found a lower form, by over 0.02 J/m², in 0 of 40 bare films that keep their phase. The largest gain was 0.00 J/m², or 0% of their mean surface energy. The records give the forms so found, but a film with no such start may have missed as much. One-shot gaps are wider than self-consistent ones by 10% in TiO2, 32% in CeO2, and within 5% of them in our other compounds that had both."], "members": [{"member": "2 layers", "note": "It has left its phase, as it was cut.", "r²SCAN+rVV10": 4.75, "one-shot HSE06": 5.78, "HSE06": 5.68}, {"member": "4 layers", "r²SCAN+rVV10": 4.05, "one-shot HSE06": 5.16, "HSE06": 5.06}, {"member": "5 layers", "r²SCAN+rVV10": 4.07, "one-shot HSE06": 5.18, "HSE06": 5.08}, {"member": "6 layers", "r²SCAN+rVV10": 4.12, "one-shot HSE06": 5.23, "HSE06": 5.13}, {"member": "8 layers", "r²SCAN+rVV10": 4.13, "one-shot HSE06": 5.25, "HSE06": 5.14}], "agreement": {"margin": 0.05, "all methods": {"on_each_member's_sign": {"agree": 5, "disagree": 0}, "on_each_pair's_order": {"agree": 7, "disagree": 0, "too_close_to_tell": 3}}, "one-shot HSE06 against r²SCAN+rVV10": {"on_each_member's_sign": {"agree": 5, "disagree": 0}, "on_each_pair's_order": {"agree": 7, "disagree": 0, "too_close_to_tell": 3}, "mean_difference": 1.1, "mean_absolute_difference_as_percent_of_the_mean_size": 25.9, "mean_absolute_difference_in_changes_between_members_as_percent_of_their_mean_size": 12.3}, "HSE06 against r²SCAN+rVV10": {"on_each_member's_sign": {"agree": 5, "disagree": 0}, "on_each_pair's_order": {"agree": 7, "disagree": 0, "too_close_to_tell": 3}, "mean_difference": 0.994, "mean_absolute_difference_as_percent_of_the_mean_size": 23.5, "mean_absolute_difference_in_changes_between_members_as_percent_of_their_mean_size": 11.0}}}, {"quantity": "the crystal's ionisation energy through the film's faces, as their mean, in eV", "methods_and_checks": ["Single points, in VASP unless another code is named, on r²SCAN+rVV10 structures that the learned potential PET-MAD searched, at 0 K with static nuclei. One-shot HSE06 is HSE06's energy and levels on r²SCAN+rVV10's orbitals, without self-consistency. The crystals' ionisation energies in HSE06, one-shot or self-consistent, against 9 from photoemission on oxides and GaN: 7% off on average (our mark is 10%), and 3 are too large in size; the changes between them are 71% off (mark 50%), and 24 of 27 go the right way. This missed our marks. A search with twice the effort, from another seed, found a lower form, by over 0.02 J/m², in 0 of 40 bare films that keep their phase. The largest gain was 0.00 J/m², or 0% of their mean surface energy. The records give the forms so found, but a film with no such start may have missed as much. One-shot gaps are wider than self-consistent ones by 10% in TiO2, 32% in CeO2, and within 5% of them in our other compounds that had both."], "members": [{"member": "2 layers", "note": "It has left its phase, as it was cut."}, {"member": "4 layers", "r²SCAN+rVV10": 7.69, "one-shot HSE06": 8.44, "HSE06": 8.43}, {"member": "5 layers", "r²SCAN+rVV10": 7.67, "one-shot HSE06": 8.42, "HSE06": 8.4}, {"member": "6 layers", "r²SCAN+rVV10": 7.68, "one-shot HSE06": 8.43, "HSE06": 8.41}, {"member": "8 layers", "r²SCAN+rVV10": 7.67, "one-shot HSE06": 8.42, "HSE06": 8.4}], "agreement": {"margin": 0.05, "all methods": {"on_each_member's_sign": {"agree": 4, "disagree": 0}, "on_each_pair's_order": {"agree": 0, "disagree": 0, "too_close_to_tell": 6}}, "one-shot HSE06 against r²SCAN+rVV10": {"on_each_member's_sign": {"agree": 4, "disagree": 0}, "on_each_pair's_order": {"agree": 0, "disagree": 0, "too_close_to_tell": 6}, "mean_difference": 0.75, "mean_absolute_difference_as_percent_of_the_mean_size": 9.8, "mean_absolute_difference_in_changes_between_members_as_percent_of_their_mean_size": null}, "HSE06 against r²SCAN+rVV10": {"on_each_member's_sign": {"agree": 4, "disagree": 0}, "on_each_pair's_order": {"agree": 0, "disagree": 0, "too_close_to_tell": 6}, "mean_difference": 0.733, "mean_absolute_difference_as_percent_of_the_mean_size": 9.5, "mean_absolute_difference_in_changes_between_members_as_percent_of_their_mean_size": null}}}, {"quantity": "the mean surface stress, in N/m", "methods_and_checks": ["Single points, in VASP unless another code is named, on r²SCAN+rVV10 structures that the learned potential PET-MAD searched, at 0 K with static nuclei. One-shot HSE06 is HSE06's energy and levels on r²SCAN+rVV10's orbitals, without self-consistency. It hasn't been checked against measurements. A search with twice the effort, from another seed, found a lower form, by over 0.02 J/m², in 0 of 40 bare films that keep their phase. The largest gain was 0.00 J/m², or 0% of their mean surface energy. The records give the forms so found, but a film with no such start may have missed as much."], "members": [{"member": "2 layers", "note": "It has left its phase, as it was cut."}, {"member": "4 layers", "r²SCAN+rVV10": -0.06}, {"member": "5 layers", "r²SCAN+rVV10": 0.05}, {"member": "6 layers", "r²SCAN+rVV10": -0.01}, {"member": "8 layers", "r²SCAN+rVV10": 0.1}]}]}